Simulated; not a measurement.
{"formula": "Ba2LaAuO6", "space_group": "Fm-3m", "property": "Seebeck coefficient against doping and temperature", "of": {"carriers": "electrons"}, "method": {"name": "Boltzmann equation at a constant relaxation time, on r²SCAN's bands with spin–orbit coupling", "program": "The DFT code and BoltzTraP2 26.3.1", "known_error": "In our only tests with gaps over 1 eV in r²SCAN, on three oxides and TiCoSb, whose gaps reach 2.2 eV, it fell short of all 14 measured coefficients, typically by a third."}, "notes": ["BoltzTraP2 interpolated the bands from 128 k-points that symmetry leaves distinct, and misses further points near the edges by about 1 meV.", "Each mass is that of one parabolic band with as many electrons and the same conductivity or Seebeck coefficient.", "While one sign of carrier conducts, the coefficient depends on how the relaxation time changes with energy, and not on its length. The second set of values has scattering in proportion to the density of states, which in doped crystals missed measurements by more, nearly always falling short, and sometimes had the wrong sign.", "The highest power factor is sought among the dopings of 10¹⁷ to 10²¹ per cm³ that give the coefficient the carriers' own sign, and leave the Fermi level within 0.5 eV of the gap.", "Doping only moves the Fermi level in the static crystal's bands, which is crude at 10²¹ per cm³. Phonon drag and polarons are left out, and whether the crystal can be so doped or so heated isn't calculated.", "The remaining notes are on the crystal's structure and ground state.", "In our tests on compounds of Rh, Ir, Pd, Pt or Au with oxygen or a halogen, the gap in r²SCAN was typically 30 to 50% narrower than HSE06's, which may itself be too wide."], "values": {"net_doping_per_cm3": [1e+18, 1e+19, 1e+20, 1e+21], "seebeck_coefficient_microvolt_per_K": {"300 K": [-628, -430, -232, -54], "600 K": [-687, -488, -290, -98], "900 K": [-722, -523, -325, -131]}, "seebeck_coefficient_with_scattering_by_density_of_states_microvolt_per_K": {"300 K": [-613, -415, -221, -45], "600 K": [-673, -474, -276, -80], "900 K": [-702, -503, -305, -105]}, "conductivity_over_relaxation_time_1e18_per_ohm_m_s": {"300 K": [0.059, 0.59, 5.8, 51], "600 K": [0.054, 0.54, 5.3, 47], "900 K": [0.048, 0.48, 4.8, 42]}, "fermi_level_above_the_conduction_band_bottom_eV": {"300 K": [-0.13, -0.07, -0.01, 0.12], "600 K": [-0.31, -0.19, -0.06, 0.11], "900 K": [-0.5, -0.32, -0.14, 0.09]}, "conductivity_mass_in_electron_masses": {"300 K": [0.48, 0.48, 0.48, 0.55], "600 K": [0.53, 0.53, 0.53, 0.6], "900 K": [0.58, 0.59, 0.59, 0.66]}, "seebeck_mass_in_electron_masses": {"300 K": [2.8, 2.8, 2.7, 1.8], "600 K": [2.2, 2.2, 2.2, 1.8], "900 K": [1.9, 1.9, 1.9, 1.7]}, "highest_power_factor_over_relaxation_time_1e10_W_per_m_K2_s": {"300 K": 35, "600 K": 60, "900 K": 80}, "doping_at_that_power_factor_per_cm3": {"300 K": 2e+20, "600 K": 4e+20, "900 K": 5e+20}, "seebeck_coefficient_at_that_power_factor_microvolt_per_K": {"300 K": -171, "600 K": -175, "900 K": -181}, "gap_of_these_bands_eV": 2.25}, "structure": {"cell": {"a": 8.601}, "sites": [["Ba", "8c", 0.25, 0.25, 0.25], ["La", "4a", 0, 0, 0], ["Au", "4b", 0.5, 0.5, 0.5], ["O", "24e", 0.2683, 0, 0]], "relaxed_in": "r²SCAN", "starting_structure": "a calculated one from the Open Quantum Materials Database"}, "ground_state": {"method": "r²SCAN", "program": "dft", "energy_above_hull_meV_per_atom": 14, "magnetic_order": "none"}, "notes_on_the_results": {"notes": ["The bands have a gap of 2.25 eV, against a gap of 2.33 eV without spin–orbit coupling. r²SCAN puts empty f bands too low and filled ones too high, so these results would be unreliable if the narrow f bands of La lay near a band edge, which this calculation doesn't tell.", "Within 0.3 eV of their bottom, the conduction bands have minima at Γ (one valley, shared by 2 bands)."]}, "run_times": {"this_property": ["r²SCAN+SOC single point with band energies, 2 runs (10 atoms, 4×4×4 k-mesh): 15 s (bands at 11 k-points) and 18 s (bands at 16 k-points) on 4 vCPUs (Intel Xeon).", "r²SCAN+SOC single point with band energies, 2 runs (10 atoms, 4×4×4 k-mesh): 10 s (bands at 74 k-points) and 11 s (bands at 59 k-points) on 16 vCPUs (AMD EPYC).", "BoltzTraP2, band interpolation and Boltzmann transport (10 atoms, 12 bands, 128 irreducible k-points): 9 s on 4 vCPUs (AMD EPYC).", "BoltzTraP2, band interpolation and search for valleys (10 atoms, 12 bands, 128 irreducible k-points): 9 s on 4 vCPUs (AMD EPYC).", "Together these used 9.0 vCPU-minutes."]}}